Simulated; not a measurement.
{"formula": "CaPt2Al5", "space_group": "Immm", "property": "optical response and colour of a metal", "method": {"name": "r²SCAN", "program": "dft", "known_error": "In our tests on 21 metals, its reflectance near 633 nm missed the measured one by 4 percentage points in the median, but by 19 to 28 in copper, TiN and AuAl₂, and in an earlier test by 38 in VN."}, "notes": ["The spectrum is that of independent particles, without local fields or spin–orbit coupling. The free electrons' damping isn't calculated, but taken as 0.1 eV. The transitions between bands are smeared by 0.1 eV, and their lifetimes, which would smooth peaks and dips, are left out.", "A reflectance is a flat surface's at normal incidence, and the colour is that of its mirror reflection in daylight. They and ε are means over polarisations. The film is free-standing and has that mean ε, and the sunlight is AM1.5G. The sphere is far smaller than the wavelength, and a value for a range is a mean over photon energy.", "The lowest plasmon is taken as the first energy at which ε₁ rises through zero with an ε₂ under 2, or under 5 if that zero is sharp. The strongest peak of energy loss can lie far higher. Over 8 eV ε₁ often grazes zero, so the plasmon can be many eV wide, and another zero could have counted. Its energy hasn't been tested against measurement."], "values": {"unscreened_plasma_energy_of_free_electrons_eV": 5.09, "least_unscreened_plasma_energy_over_polarisations_eV": 4.69, "polarisation_of_plasmon_and_onset": "along a", "lowest_plasmon_eV": 15.48, "interband_onset_eV": null, "reflectance_percent": {"450 nm": 56, "550 nm": 56, "633 nm": 56, "650 nm": 56}, "permittivity_at_633_nm": {"ε1": -2.8, "ε2": 19}, "interband_ε2": {"0.5 eV": 38, "0.75 eV": 37, "1 eV": 32, "1.25 eV": 35, "1.5 eV": 29, "2 eV": 18, "3 eV": 13, "5 eV": 6.8}, "plasmonic_quality_−ε1/ε2_at_633_nm": 0.15, "colour_CIELAB": {"L*": 80, "a*": -1, "b*": 0, "C*": 1}, "sunlight_absorbed_by_an_opaque_piece_percent": 38, "daylight_through_a_10_nm_film_percent": 23, "width_of_hyperbolic_range_eV": 0.0, "absorption_of_a_small_sphere_in_water_um2_per_um3": {"400 to 700 nm": 16, "700 to 1350 nm": 4.8}, "mean_interband_ε2_from_800_to_2500_nm": 34}, "structure": {"cell": {"a": 4.015, "b": 7.392, "c": 9.839}, "sites": [["Ca", "2a", 0, 0, 0], ["Pt", "4j", 0.5, 0, 0.2557], ["Al", "2d", 0.5, 0, 0.5], ["Al", "8l", 0, 0.1894, 0.3458]], "relaxed_in": "r²SCAN", "starting_structure": "a calculated one from the Open Quantum Materials Database"}, "ground_state": {"method": "r²SCAN", "program": "dft", "energy_above_hull_meV_per_atom": 48, "magnetic_order": "none"}, "notes_on_the_results": {"notes": ["The free electrons' plasma energy is 5.09 eV (5.6 along a, 4.9 along b and 4.7 along c). The plasmon is given for light polarised along a, where the crystal conducts best. That polarisation's ε₁ first rises through zero at 0.95 eV, but with an ε₂ of 32 that is too damped to count as a plasmon. The lowest zero that is sharp, or has little loss, is the plasmon at 15.48 eV.", "Up to 8 eV, the mean ε₂ of the transitions between bands has a local peak of 38 at 0.6 eV. For light polarised along a, the ε₂ of the transitions between bands is already over 1 at 0.3 eV, the lowest energy that is looked at, so no onset is given. A clear window, in which it stays under 1 just above the plasmon, is looked for only where the plasmon lies under 5 eV.", "At 633 nm, depending on the polarisation, it reflects 57% along a, 54% along b and 55% along c, a contrast of 3 points.", "The absorption of a small sphere of it in water has no strong, clear peak between 0.5 and 5 eV, but rises to 79 μm² per μm³ by 5 eV. The sphere's plasmon needs ε₁ near −3.5 and a small ε₂.", "From 0.96 eV to 1.42 eV, ε₁ is negative for one polarisation and positive for another, and that is the widest of several such stretches. But to count as hyperbolic it has to be larger in size than ε₂ in both, and no such range is 0.05 eV wide. Within that stretch it comes nearest at 1.24 eV, where ε is −6.4 + 43i along a, −6.2 + 37i along b and 2.8 + 27i along c."]}, "run_times": {"this_property": ["r²SCAN single point with independent-particle optics (8 atoms, 432 k-points, 216-point k-mesh for the optics, 91 bands, k·p interpolation between the k-points): 43 s on 4 vCPUs (AMD EPYC)."]}}